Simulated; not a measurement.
{"formula": "CuZnIrO4", "space_group": "Imma", "property": "altermagnetism and spin splitting", "method": {"name": "r²SCAN+U (U = 3 eV on Cu)", "program": "dft", "known_error": "Its classing of a given order agreed with a second analysis for all 137 antiferromagnets in our tests, so it is as sure as the calculated order and structure."}, "notes": ["These values belong to the calculated collinear order, which may well not be the real one, and another order would have others.", "The values leave out spin–orbit coupling.", "The remaining notes are on the crystal's structure and ground state.", "The ground state's band edges weren't searched for again with spin–orbit coupling, so its gap with that may be too wide. The ground state's two gaps alone don't show whether spin–orbit coupling has inverted the bands.", "The magnetic orders were compared without spin–orbit coupling, which is strong on Ir, and can change which is lowest.", "r²SCAN+U can choose the wrong magnetic order, or give one to a crystal that really has none."], "caution": "The crystal's structure or ground state is in some doubt; see the notes after the results.", "structure": {"cell": {"a": 5.703, "b": 6.11, "c": 8.917}, "sites": [["Cu", "4c", 0.25, 0.25, 0.25], ["Zn", "4e", 0, 0.25, 0.6589], ["Ir", "4a", 0, 0, 0], ["O", "8h", 0, 0.0292, 0.2258], ["O", "8i", 0.2234, 0.25, 0.9759]], "relaxed_in": "r²SCAN+U (U = 3 eV on Cu)", "starting_structure": "a calculated one from the Alexandria database"}, "values": {"is_altermagnet": false, "largest_spin_moment_within_a_sphere_μB": 0.65, "best_other_order_less_best_altermagnet_meV_per_magnetic_atom": -30}, "ground_state": {"method": "r²SCAN+U", "program": "dft", "energy_above_hull_meV_per_atom": 77, "magnetic_order": "antiferromagnetic", "kind_of_order_is_decided_in_this_method": false}, "notes_on_the_results": {"notes": ["In the calculated order, spins are opposed in half of the Cu–Cu pairs at 2.85 Å and in 1/4 of the Cu–Ir pairs at 3.06 Å. The real crystal's pattern can be another.", "It isn't an altermagnet, since a translation takes one spin's atoms to the other's, which makes the two spins' bands the same at every k-point. Of the orders that were searched, the best altermagnet lies 30 meV per Cu or Ir atom higher. That compares the best order of each sort on the structure and k-points of the search's rougher runs, and so leaves out what each gains by relaxing.", "The remaining notes are on the crystal's structure and ground state.", "The magnetic order is undecided, since the lowest states are too close to rank with confidence.", "The crystal comes out as a metal with its U, which suits insulators: a U favours moments, and an order of charges or orbitals that would open a gap can be missed."]}}